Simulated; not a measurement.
{"material": "amorphous Ca₀.₈Al₀.₂O₁.₁ on SiGe", "family": "amorphous insulators on silicon, germanium and other cubic channels", "design": {"channel": "SiGe", "host": "Ca", "guest": "Al", "share": 0.2, "nitrogen": 0}, "what": "one cell of amorphous Ca₀.₈Al₀.₂O₁.₁", "formula": "Al10Ca40O55", "method": "Quenched from the melt with the learned potential PET-MAD, which also gave the vibrations, and relaxed with its cell in r²SCAN (our DFT code). The gap with vibrations is from one snapshot, so its difference from the gap at rest is noisy. A gap is at Γ. It passes over one filled level for every 20 anions, and up to as many empty ones that are spread over fewer than ten atoms. Our DFT code is version 0.2.0, and VASP is version 6.6.1, in our patched build r10. PET-MAD gives forces in two ways, as the gradient of its energy and by a quicker direct prediction, which needn't agree with it. This cell was quenched with the gradient, and the glasses in the method's own check against measurements with the direct forces. The optical permittivity is from r²SCAN in VASP.", "check_against_measurements": {"summary": "This method failed its check, against internal photoemission from one group on 12 channels and photoemission from seven groups on silicon. Between channels, a change in the insulator's conduction edge over the channel's valence edge was 0.68 eV off (root mean square), where 0.5 was allowed and predicting no change gives 0.70. A change of insulator was 0.69 eV off for electrons, against 0.64, and 0.87 for holes, against 0.92. Without silica, both were about twice as far off as predicting no change. Against internal photoemission, the conduction edges of insulators other than silica lay 0.5 eV too low on silicon, on average, and 0.5 eV too high on germanium. Barriers for holes were 0.7 eV too high on average, and Al₂O₃'s and HfO₂'s on silicon 0.9 to 2.3 eV too high. Nine of the alloy channels weren't compared, SiGe among them. The channel's gap, which the barrier for electrons subtracts, is unchecked, as are the density, the permittivity and the bonds.", "properties": {}}, "caveats": ["By our own rule, a cell is partly crystallised if its cations' strongest Bragg peak is over half a perfect crystal's. Glassy ones have 0.15 to 0.4 of it, and some lie between.", "The hybrid's gaps of these glasses can miss those of real films by about 2 eV either way. Silica's is 9.9 eV against a measured 8.9 (Afanas'ev and Stesmans, 2000)."], "quench_ps": 13.8, "partly_crystallised": false, "density_g_cm3": 2.855, "optical_permittivity_zz": 3.072, "gap_ev": {"r2scan": 3.368, "hse06": 4.306, "dielectric_dependent_pbe0": 5.687, "dielectric_dependent_pbe0_with_vibrations": 5.457}, "cations": {"Al": {"anions_around": 4.0, "median_bond_angstrom": 1.767}, "Ca": {"anions_around": 5.15, "median_bond_angstrom": 2.337}}, "largest_force_left_ev_angstrom": 0.051, "structure_from_learned_potential": {"lattice_angstrom": [[11.719, 0.0, 0.0], [0.0, 11.719, 0.0], [0.0, 0.0, 11.719]], "sites_fractional": [["Al", 0.2125, 0.9841, 0.9318], ["O", 0.9783, 0.7002, 0.7027], ["O", 0.6445, 0.0204, 0.7205], ["Al", 0.5746, 0.8891, 0.4518], ["Ca", 0.9702, 0.0434, 0.4034], ["O", 0.1904, 0.919, 0.5328], ["O", 0.2161, 0.8889, 0.8084], ["Ca", 0.4799, 0.378, 0.9447], ["O", 0.21, 0.7507, 0.3724], ["O", 0.8563, 0.6041, 0.8863], ["O", 0.4683, 0.7426, 0.7953], ["O", 0.3565, 0.401, 0.6333], ["O", 0.8564, 0.8475, 0.8387], ["O", 0.2901, 0.1663, 0.6197], ["Ca", 0.5168, 0.5732, 0.7002], ["Al", 0.8465, 0.708, 0.778], ["Ca", 0.68, 0.351, 0.7072], ["Ca", 0.5319, 0.2036, 0.1495], ["Al", 0.268, 0.5252, 0.6389], ["Ca", 0.8531, 0.2335, 0.1426], ["O", 0.0488, 0.2041, 0.4922], ["Al", 0.018, 0.2915, 0.3711], ["Ca", 0.3228, 0.8014, 0.6592], ["Ca", 0.4311, 0.9176, 0.1713], ["Ca", 0.7088, 0.0749, 0.975], ["Ca", 0.9303, 0.8936, 0.1661], ["O", 0.7063, 0.5454, 0.3322], ["Ca", 0.673, 0.4488, 0.169], ["O", 0.6004, 0.4713, 0.8352], ["O", 0.7465, 0.1994, 0.5711], ["O", 0.0987, 0.9377, 0.0245], ["O", 0.3187, 0.4973, 0.9811], ["Ca", 0.3893, 0.0878, 0.4668], ["Ca", 0.1605, 0.0871, 0.1897], ["O", 0.8738, 0.3953, 0.7181], ["Ca", 0.4634, 0.095, 0.8694], ["O", 0.081, 0.4441, 0.9291], ["O", 0.3606, 0.6244, 0.5755], ["O", 0.9698, 0.0835, 0.7341], ["Ca", 0.0212, 0.5152, 0.7161], ["Al", 0.1941, 0.5479, 0.919], ["O", 0.215, 0.2526, 0.1119], ["Al", 0.6268, 0.1138, 0.6004], ["Ca", 0.7011, 0.0437, 0.2616], ["Ca", 0.2139, 0.2866, 0.9281], ["Ca", 0.6615, 0.6303, 0.9163], ["O", 0.0818, 0.9338, 0.2948], ["Ca", 0.2168, 0.3038, 0.505], ["O", 0.4631, 0.8541, 0.5452], ["O", 0.1632, 0.1125, 0.8778], ["Ca", 0.7381, 0.6091, 0.5216], ["Ca", 0.1503, 0.0497, 0.6813], ["Ca", 0.4209, 0.5725, 0.1359], ["Ca", 0.4615, 0.4314, 0.4595], ["O", 0.8654, 0.7159, 0.1617], ["O", 0.5719, 0.2065, 0.9649], ["O", 0.907, 0.3861, 0.3961], ["O", 0.8779, 0.4321, 0.1125], ["O", 0.6197, 0.4623, 0.5622], ["O", 0.3739, 0.2594, 0.8321], ["O", 0.1433, 0.6794, 0.9744], ["O", 0.8491, 0.2174, 0.9474], ["O", 0.1453, 0.4911, 0.5614], ["O", 0.3058, 0.991, 0.3149], ["O", 0.5812, 0.0209, 0.1229], ["O", 0.837, 0.0426, 0.1078], ["O", 0.695, 0.8161, 0.5085], ["Ca", 0.9745, 0.0819, 0.925], ["Ca", 0.3976, 0.7123, 0.3954], ["O", 0.8216, 0.9185, 0.327], ["Ca", 0.8744, 0.3982, 0.9111], ["Ca", 0.167, 0.7458, 0.1666], ["Ca", 0.9004, 0.5623, 0.2958], ["O", 0.1442, 0.3649, 0.3332], ["Ca", 0.6856, 0.7206, 0.2267], ["Ca", 0.0525, 0.8026, 0.8622], ["O", 0.9997, 0.1905, 0.2604], ["O", 0.4884, 0.3862, 0.1417], ["O", 0.0825, 0.5736, 0.2061], ["O", 0.2166, 0.5735, 0.7704], ["O", 0.3624, 0.5325, 0.3254], ["O", 0.5221, 0.2114, 0.6463], ["O", 0.5884, 0.0398, 0.4694], ["Al", 0.8323, 0.8338, 0.4471], ["Ca", 0.729, 0.3395, 0.4197], ["O", 0.3508, 0.9738, 0.9858], ["O", 0.5443, 0.8328, 0.3178], ["Ca", 0.8366, 0.9679, 0.6928], ["O", 0.9238, 0.9114, 0.5363], ["Ca", 0.0493, 0.7677, 0.5376], ["O", 0.693, 0.2473, 0.2506], ["Ca", 0.3426, 0.7706, 0.9377], ["Ca", 0.9225, 0.237, 0.6338], ["Ca", 0.9591, 0.6042, 0.0469], ["Al", 0.2022, 0.9021, 0.382], ["O", 0.8951, 0.697, 0.441], ["O", 0.3499, 0.7507, 0.1284], ["O", 0.3826, 0.2658, 0.3984], ["O", 0.6035, 0.6148, 0.0922], ["Al", 0.3863, 0.2609, 0.6853], ["Ca", 0.0768, 0.3907, 0.1436], ["O", 0.7126, 0.6829, 0.713], ["Ca", 0.5981, 0.8354, 0.6933], ["Ca", 0.3222, 0.35, 0.2407], ["Ca", 0.1748, 0.5533, 0.3729]]}, "structure_after_r2scan": {"lattice_angstrom": [[11.982, 0.01, 0.397], [0.01, 11.656, -0.063], [0.397, -0.063, 11.48]], "sites_fractional": [["Al", 0.2188, 0.9926, 0.9253], ["O", 0.999, 0.7068, 0.7143], ["O", 0.6362, 0.0175, 0.7178], ["Al", 0.5679, 0.8824, 0.4472], ["Ca", 0.9622, 0.0411, 0.4128], ["O", 0.1729, 0.9196, 0.5351], ["O", 0.2294, 0.8895, 0.8058], ["Ca", 0.4753, 0.3678, 0.9512], ["O", 0.2044, 0.7496, 0.3759], ["O", 0.8604, 0.6072, 0.8882], ["O", 0.4904, 0.7192, 0.8148], ["O", 0.36, 0.3987, 0.6099], ["O", 0.8877, 0.8645, 0.8622], ["O", 0.2957, 0.1672, 0.6057], ["Ca", 0.4791, 0.5502, 0.7136], ["Al", 0.866, 0.7264, 0.795], ["Ca", 0.674, 0.35, 0.7092], ["Ca", 0.5289, 0.2107, 0.1764], ["Al", 0.2687, 0.5216, 0.6299], ["Ca", 0.8592, 0.2328, 0.1511], ["O", 0.0583, 0.2014, 0.4949], ["Al", 0.0238, 0.288, 0.3747], ["Ca", 0.2985, 0.81, 0.6373], ["Ca", 0.4334, 0.9187, 0.167], ["Ca", 0.7047, 0.0824, 0.9906], ["Ca", 0.9306, 0.8947, 0.1687], ["O", 0.7035, 0.536, 0.3381], ["Ca", 0.678, 0.4505, 0.1643], ["O", 0.5905, 0.4698, 0.8372], ["O", 0.7497, 0.1933, 0.5657], ["O", 0.1082, 0.9429, 0.0276], ["O", 0.3036, 0.4781, 0.0061], ["Ca", 0.3989, 0.0853, 0.4522], ["Ca", 0.1603, 0.0827, 0.1859], ["O", 0.8649, 0.4018, 0.7193], ["Ca", 0.4719, 0.0993, 0.8536], ["O", 0.0805, 0.4455, 0.925], ["O", 0.3543, 0.6302, 0.5695], ["O", 0.9616, 0.0907, 0.7298], ["Ca", 0.0181, 0.5167, 0.7265], ["Al", 0.2002, 0.5412, 0.9259], ["O", 0.2116, 0.2473, 0.1025], ["Al", 0.6297, 0.108, 0.5924], ["Ca", 0.7031, 0.0475, 0.2731], ["Ca", 0.213, 0.2848, 0.9175], ["Ca", 0.6549, 0.6346, 0.9017], ["O", 0.0784, 0.9305, 0.2995], ["Ca", 0.2266, 0.3016, 0.4905], ["O", 0.4528, 0.8667, 0.5473], ["O", 0.1575, 0.1125, 0.8664], ["Ca", 0.7325, 0.6074, 0.5394], ["Ca", 0.1416, 0.0658, 0.6693], ["Ca", 0.4308, 0.5793, 0.1289], ["Ca", 0.4752, 0.4309, 0.4303], ["O", 0.87, 0.7151, 0.1712], ["O", 0.5648, 0.2024, 0.9677], ["O", 0.9121, 0.3811, 0.4051], ["O", 0.8824, 0.4318, 0.1174], ["O", 0.6111, 0.4619, 0.5692], ["O", 0.3776, 0.2648, 0.8205], ["O", 0.1503, 0.677, 0.9757], ["O", 0.8469, 0.2174, 0.9537], ["O", 0.1459, 0.487, 0.5668], ["O", 0.3021, 0.9869, 0.313], ["O", 0.5816, 0.0291, 0.1431], ["O", 0.8373, 0.0427, 0.1129], ["O", 0.678, 0.7997, 0.4997], ["Ca", 0.9684, 0.0727, 0.9244], ["Ca", 0.3889, 0.7118, 0.3871], ["O", 0.8191, 0.9185, 0.3341], ["Ca", 0.8732, 0.3963, 0.9151], ["Ca", 0.1673, 0.7434, 0.1684], ["Ca", 0.8978, 0.5592, 0.2998], ["O", 0.1469, 0.3625, 0.3281], ["Ca", 0.6889, 0.7176, 0.2325], ["Ca", 0.0704, 0.8071, 0.8694], ["O", 0.0, 0.1859, 0.2644], ["O", 0.4966, 0.3936, 0.144], ["O", 0.0792, 0.5726, 0.21], ["O", 0.248, 0.5571, 0.7776], ["O", 0.3578, 0.533, 0.3192], ["O", 0.5237, 0.2076, 0.6332], ["O", 0.5951, 0.033, 0.4607], ["Al", 0.8205, 0.8287, 0.4527], ["Ca", 0.733, 0.3439, 0.4231], ["O", 0.3534, 0.9832, 0.9763], ["O", 0.5363, 0.8262, 0.3129], ["Ca", 0.829, 0.9682, 0.7107], ["O", 0.9035, 0.9073, 0.5443], ["Ca", 0.0351, 0.771, 0.5347], ["O", 0.6933, 0.2534, 0.2556], ["Ca", 0.3448, 0.7778, 0.9311], ["Ca", 0.9168, 0.2425, 0.63], ["Ca", 0.9606, 0.604, 0.0466], ["Al", 0.1951, 0.9026, 0.3817], ["O", 0.8862, 0.6925, 0.449], ["O", 0.35, 0.7524, 0.1234], ["O", 0.3949, 0.2599, 0.3642], ["O", 0.6141, 0.6191, 0.0928], ["Al", 0.3892, 0.2609, 0.6698], ["Ca", 0.078, 0.3916, 0.1408], ["O", 0.7417, 0.727, 0.7238], ["Ca", 0.5878, 0.8303, 0.6919], ["Ca", 0.3167, 0.3577, 0.2169], ["Ca", 0.1708, 0.5516, 0.3732]]}, "run_times": ["r²SCAN and HSE06 on the channel's crystal in our DFT code (8 atoms): 40 s on 16 vCPUs (AMD EPYC).", "melt and quench of the insulator on the channel with PET-MAD, 10 runs (230 atoms): 510 to 1,354 s each on 16 vCPUs (AMD EPYC, Intel Xeon).", "r²SCAN relaxation of the stack in our DFT code, 10 runs (230 atoms): 364 to 640 s each on 16 vCPUs (Intel Xeon).", "melt, quench and vibrations of the glass with PET-MAD, on its energy's gradient, 6 runs (105 atoms): 3,634 to 4,591 s each on 4 vCPUs (AMD EPYC).", "r²SCAN relaxation of the glass in our DFT code, 6 runs (105 atoms): 184 to 454 s each on 16 vCPUs (AMD EPYC, Intel Xeon).", "levels of the glass in our DFT code, once with HSE06 and twice with dielectric-dependent PBE0, 6 runs (105 atoms): 200 to 403 s each on 16 vCPUs (AMD EPYC, Intel Xeon)."]}